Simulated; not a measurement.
{"formula": "Tm2Ti2O7", "space_group": "Fd-3m", "property": "point defect", "of": {"defect": "Tm on Ti's site"}, "method": {"name": "r²SCAN supercell at one k-point, searched from several starting structures in PBEsol, relaxed in VASP, given its energies by single points in our DFT code, corrected for its size, and set against HSE06's band edges, with the 4f electrons of Tm held in the core, as many as Tm³⁺ has", "program": "VASP 6.6.1 for the supercells' structures, with our DFT code for their energies, our DFT code for the band edges and the permittivity, and pydefect 0.10.1 for the correction", "known_error": "This sort of defect wasn't checked systematically, but donors' levels deeper than 0.1 eV were 0.4 eV from measured ones on average, and anion vacancies' 0.6 eV; any level at which the 4f shell of Tm gains or loses an electron is missing, and so is any charge that needs one; formation energies were 0.5 eV off for Schottky and Frenkel pairs, nearly all in halides, and a like calculation of neutral oxygen vacancies was 0.8 eV off. All those tests but the oxygen vacancies' had VASP's energies for the supercells, and not our DFT code's. The cells weren't relaxed again in our DFT code, which would usually change the energies only slightly. A capture's relaxation and emission peak are more sensitive to that."}, "notes": ["Charges from +3 to −1 were calculated, in a supercell of 88 atoms whose images lie 10.0 Å apart. There, at one mean-value k-point, away from Γ, VASP relaxed 18 defect structures with PBEsol, and then, with r²SCAN, the best at each charge that the defect held. A relaxation stops, often at its first step in the second functional, once it is predicted to gain under 4 meV more in the first or 8 meV in the second, and that gain is counted. One that runs out of steps may have up to 50 meV left. The size correction (after Kumagai and Oba) uses a static permittivity of over 200.", "Aligned by the mean electrostatic potential, HSE06's valence-band top lies 0.69 eV below r²SCAN's, and its conduction-band bottom 0.55 eV above r²SCAN's, whose gap is 3.17 eV with the supercell's settings. The 4f electrons of Tm are held in the core, so any band edge, level or trapping that they would bring is left out. Unless it is said below, a deep level stays put while those edges move, so its depth changes by that edge's shift.", "The remaining notes are on the crystal's structure and ground state.", "A real form can lie above another if it is made at high pressure or temperature. DFT can also misrank two forms, as r²SCAN puts rutile above anatase, and hcp Co above bcc.", "Tm is calculated as trivalent, with its 4f electrons held in the core, so their moment and levels are left out. Its PAW file is pslibrary's, regenerated with an added f projector that was set by agreement with VASP.", "Tm's empty 4f level may really lie below the conduction band, and narrow the gap.", "The gap in r²SCAN is usually too narrow, unless a real 4f level lies inside it."], "caution": "Some of these results are doubtful; see the notes after them.", "values": {"host_band_gap_eV": 4.41, "stable_charges": null, "transition_levels": [{"charges": "+3/+2", "above_valence_band_eV": 0.55, "below_conduction_band_eV": 3.86}, {"charges": "+2/+1", "above_valence_band_eV": null, "below_conduction_band_eV": null}, {"charges": "+1/-1", "above_valence_band_eV": null, "below_conduction_band_eV": null}], "formation_energy_with_fermi_level_at_valence_band_top_eV": {"+3": null, "+2": null, "+1": null, "0": 2.41, "-1": 3.28}, "formation_energy_with_fermi_level_in_mid_gap_eV": 1.08, "growth_for_these_energies": {"favours_the_defect": "most", "chemical_potentials_from_elements_at_0_K_eV": {"Tm": -8.56, "Ti": -7.86}, "in_equilibrium_with": ["O₂ gas at 1000 K and 1 bar", "solid Tm₂TiO₅ from the Materials Project"]}, "opposite_growth": {"chemical_potentials_from_elements_at_0_K_eV": {"Tm": -5.43, "Ti": -3.5}, "in_equilibrium_with": ["solid Tm₂Ti₄O₁₁ (structure by analogy)", "solid Tm₃Ti₄O₁₂ (structure by analogy)"], "adds_to_formation_energy_eV": 1.24}, "unpaired_electrons_outside_4f_shells": {"+3": null, "+2": null, "+1": null, "-1": 0}, "capture_of_a_carrier": {"charge_before": 0, "captures": "electron", "zero_phonon_line_eV": 3.54, "relaxation_energy_eV": null, "mean_phonon_energy_meV": null, "huang_rhys_factor": null, "classical_barrier_to_nonradiative_capture_eV": null, "emission_peak_if_radiative_eV": null, "emission_width_at_300_K_eV": null}}, "structure": {"origin_choice": 2, "cell": {"a": 9.996}, "sites": [["Tm", "16c", 0, 0, 0], ["Ti", "16d", 0.5, 0.5, 0.5], ["O", "8a", 0.125, 0.125, 0.125], ["O", "48f", 0.4176, 0.125, 0.125]], "relaxed_in": "r²SCAN", "starting_structure": "a calculated one from the Materials Project"}, "ground_state": {"method": "r²SCAN", "program": "our DFT code", "energy_above_hull_meV_per_atom": 16, "magnetic_order_without_4f_moments": "none"}, "notes_on_the_results": {"notes": ["The formation energies and levels are from single points in our DFT code with r²SCAN, at the same k-point, on the structures that VASP relaxed: the perfect cell's and the defect's at charges of +3, +2, +1, 0 and −1, and also as the trapped hole distorts it. The elements' energies are our DFT code's too, as the chemical potentials are. The structures, the spins, the orbitals that decide which states count and the relaxation that follows a capture are VASP's. So are r²SCAN's own gap and band edges above, and the energy by which the perfect crystal traps a carrier, which therefore compares only roughly with the energies here. Our DFT code holds the 4f electrons of Tm in the core too, with an f projector that was set by agreement with VASP.", "At a charge of −1, it has 8 O at 2.19 to 2.65 Å, where Ti had 6 O at 1.95 Å, and lies 0.5 Å off the site, and 3 O atoms have moved 0.7 to 0.8 Å towards the defect's site. At a charge of +2, with one unpaired electron and 76% of the atoms' spin on two O, it has 8 O at 2.16 to 2.41 Å, where Ti had 6 O at 1.95 Å, and lies 0.7 Å off the site, and one O atom has moved 1.3 Å off its site, and two O have formed a bond of 1.34 Å. At a charge of +3, it has 8 O at 2.13 to 2.35 Å, where Ti had 6 O at 1.95 Å, and lies 0.7 Å off the site, and one O atom has moved 1.3 Å off its site, and two O have formed a bond of 1.33 Å.", "At a charge of +1 it or the atoms near it can rearrange, but the best such structure that was found didn't come out stable: it has 7 O at 2.10 to 2.27 Å, where Ti had 6 O at 1.95 Å, and lies 0.3 Å off the site, and 2 O atoms have moved 1.3 Å off their sites, and two O have formed a bond of 1.48 Å.", "At a charge of 0 the defect can capture an electron from the conduction-band bottom, which frees 3.54 eV. The energy that the atoms then give to phonons is too sensitive to the small forces that were left on the initial structure, so it isn't given, and nor is what follows from it. Any error in HSE06's gap passes into these energies. This capture is at the level (0/−1), 0.87 eV above the valence-band top and 3.54 eV below the conduction-band bottom. That isn't among the levels above, since the state at a charge of 0 misses being stable by 0.35 eV where it comes nearest. In that state, with one unpaired electron and 48% of the atoms' spin on one O, it has 7 O at 2.17 to 2.62 Å, where Ti had 6 O at 1.95 Å, and lies 0.5 Å off the site, and 3 O atoms have moved 0.7 Å towards the defect's site. Transitions within Tm's own d or f shells weren't calculated. The electron is taken from its band's edge, though by this method it first traps itself in this crystal, by 0.54 eV, which would lower the zero-phonon line by as much.", "The closed shell at a charge of +1 came out unstable beside a stable open one, from whose structure it wasn't started. So a lower form or spin of it may have been missed, and its energy and levels aren't settled.", "O₂ is taken as no richer than at 1000 K and 1 bar, and all else is at 0 K. With the Fermi level near enough to the valence-band top, or less than 1.13 eV below the conduction-band bottom, its energy is below zero, so it would form until it had pushed the Fermi level back.", "The level (+3/+2) lies inside r²SCAN's own valence band, and would leave the gap if it moved with that edge to HSE06's. By this method, the last hole at a charge of +3 is bound hardly more deeply, if at all, than one that traps itself in the perfect crystal, which gains 0.43 eV with its self-interaction avoided. So it may belong or pass to the host, and that charge may not be stable. This Tm has no valence electron left to give once the defect's charge is −1, so at +3 the further holes are on the host's atoms. Only the nearest neighbours are listed, so longer bonds may be left out. In such a compound of Ti, HSE06's gap may be too wide as well as too narrow, and the levels' depths err with it. The edges' error also passes into the formation energies of charged states, and of those with a shallow or localised carrier.", "With two or more holes, this defect may have a lower structure than the search found, since two O atoms can then bond, and not every pair was tried. So the values that this is likeliest to change aren't given, and the others are for the structures that were found.", "The remaining notes are on the crystal's structure and ground state.", "The crystal lies 16 meV per atom above another structure of this formula, one from the Materials Project in space group P2_1."]}, "run_times": {"this_property": ["Our DFT code, r²SCAN single point (22 atoms, 4×4×4 k-mesh): 8 s on 4 vCPUs (AMD EPYC).", "Our DFT code, HSE06 single point with band energies (22 atoms, 3×3×3 k-mesh, bands at 1 k-point): 32 s on 16 vCPUs (AMD EPYC).", "Our DFT code, r²SCAN single point with band energies (22 atoms, 4×4×4 k-mesh, bands at 4 k-points): 5 s on 4 vCPUs (AMD EPYC).", "Our DFT code, r²SCAN DFPT Γ-point phonons, permittivity and Born charges with their ground state (22 atoms, 4×4×4 k-mesh, 6×6×6 k-mesh for the field's response in a reduced basis): 6.0 min on 16 vCPUs (AMD EPYC).", "pydefect, finite-size charge corrections, 29 runs: 2 to 4 s each on 4 vCPUs, summing to 76 s.", "Our DFT code, r²SCAN single point, 7 runs (88 atoms, 1 k-point): from 14 s (charged cell) to 31 s (spin-polarised) on 16 vCPUs (Intel Xeon), summing to 2.6 min.", "Our DFT code, r²SCAN single point with band energies (22 atoms, 4×4×4 k-mesh, bands at 14 k-points): 4 s on 16 vCPUs (Intel Xeon).", "Its runs, timed or not, include those on the perfect crystal, and any on an element, but not those behind its hull of competing phases."]}}